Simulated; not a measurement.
{"formula": "Y4AgZn3", "space_group": "R-3m", "property": "relaxed structure and formation energy", "method": {"name": "r²SCAN", "program": "dft", "known_error": "On alloys and other crystals with few anions or none in our tests, it missed measured formation enthalpies by 0.05 eV per atom and volumes by 1.5% on average. Its competing phases and elements may have used one too. Put on one zero, their energies agreed within 0.13 meV per atom in nine of ten, but about one magnetic run in fifty ended in another state."}, "notes": ["A learned potential took the relaxation's first steps, and DFT finished it. No distortion of lower symmetry was looked for, except any that an order of spins or orbitals brings, so the crystal may be unstable against one.", "The hull is built from a list of measured and predicted phases of these elements, in the same method. Most of those were relaxed by a learned potential and then loosely by DFT, which in a few left the potential's cell as it was.", "In our tests the cohesive energies of 22 transition metals missed by 0.4 eV per atom on average, and a compound carries its elements' errors in proportion.", "The states at the Fermi level are averaged over about 0.1 eV.", "A label such as Y1 counts that element's sites, in the structure's order.", "Our list of phases has no other structure of this formula, so none was compared."], "structure": {"cell": {"a": 5.064, "c": 24.792}, "sites": [["Y", "6c", 0, 0, 0.1265], ["Y", "6c", 0, 0, 0.3765], ["Ag", "3a", 0, 0, 0], ["Zn", "3b", 0, 0, 0.5], ["Zn", "6c", 0, 0, 0.2493]], "relaxed_in": "r²SCAN", "before_relaxation": {"source": "a calculated one from the Alexandria database", "space_group": "R-3m", "cell": {"a": 5.088, "c": 24.935}, "sites": [["Y", "6c", 0, 0, 0.1267], ["Y", "6c", 0, 0, 0.3767], ["Ag", "3a", 0, 0, 0], ["Zn", "3b", 0, 0, 0.5], ["Zn", "6c", 0, 0, 0.249]]}}, "values": {"formation_energy_eV_per_atom": -0.368, "energy_above_hull_meV_per_atom": 4, "cohesive_energy_eV_per_atom": 3.34, "band_gap_eV": 0.0, "states_at_fermi_level_per_eV_per_atom": 0.76, "unenhanced_sommerfeld_coefficient_mJ_per_K2_per_mol_of_atoms": 1.79, "density_g_per_cm3": 5.97, "volume_Å3_per_atom": 22.94, "magnetic_order": "none", "dimensions_of_bonding": 3, "is_polar": false, "nearest_neighbours_Å": {"Y–Zn": 3.04, "Y–Ag": 3.11}, "neighbours": {"Y1": "7 Zn (1 at 3.04, 3 at 3.09 and 3 at 3.11 Å), 1 Ag at 3.14 Å and 6 Y (3 at 3.54 and 3 at 3.58 Å)", "Y2": "5 Zn (1 at 3.06, 3 at 3.09 and 1 at 3.15 Å), 3 Ag at 3.11 Å and 6 Y (3 at 3.58 and 3 at 3.62 Å)", "Ag": "8 Y (6 at 3.11 and 2 at 3.14 Å)", "Zn1": "8 Y (2 at 3.06 and 6 at 3.09 Å) [cube]", "Zn2": "8 Y at 3.04 to 3.15 Å"}, "shortest_distances_of_other_pairs_Å": {"Zn–Zn": 3.57, "Ag–Zn": 3.59}, "lowest_mixture_of_other_formulas": [{"formula": "Y5AgZn4", "space_group": "P4/mmm", "share_of_atoms": 0.625, "formation_energy_eV_per_atom": -0.375, "structure_is_from": "Alexandria"}, {"formula": "Y3AgZn2", "space_group": "P4/mmm", "share_of_atoms": 0.375, "formation_energy_eV_per_atom": -0.369, "structure_is_from": "OQMD"}], "energy_above_that_mixture_meV_per_atom": 4}, "notes_on_the_results": {"notes": ["The formation energy is relative to hcp Y (ferromagnetic in r²SCAN, unlike the real metal; the moments lower it by about 40 meV per atom), fcc Ag and hcp Zn.", "The relaxed crystal is itself among the listed phases, one from Alexandria.", "No lower state came from starting with parallel or opposed spins."]}, "run_times": {"relaxation_and_ground_state": ["The learned potential PET-MAD, first guess at the structure, which DFT may not use (8 atoms): 9 s on 4 vCPUs (Intel Xeon).", "r²SCAN single point, 11 runs: from 9 s (8 atoms, 196 k-points, light settings) to 31 s (16 atoms, 98 k-points, spin-polarised, light settings) on 4 vCPUs (AMD EPYC), summing to 2.9 min.", "r²SCAN relaxation (8 atoms, 242 k-points, 5 steps): 8 s on 16 vCPUs (AMD EPYC).", "r²SCAN single point with band energies (8 atoms, 256 k-points, bands at 150 k-points): 12 s on 16 vCPUs (AMD EPYC).", "Together these used 18 vCPU-minutes."]}}